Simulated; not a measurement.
{"formula": "Ba2ZnGa4Al3", "space_group": "P-4m2", "property": "orbital make-up of the electronic states", "method": {"name": "r²SCAN, with Löwdin's projections of the states", "program": "our DFT code", "known_error": "In our tests on 61 crystals, our DFT code and VASP agreed within 0.05 eV on a centre and 1 point on a share nine times in ten, but another choice of orbitals often changes a share by 10 to 60% of itself, and typically moves a centre by 0.1 eV, or by 0.3 for an early metal's d and 0.7 for a metal's p."}, "notes": ["Our DFT code projects the states on free atoms' orbitals, made orthogonal by Löwdin's method, and our own script averages over energy, so counts and shares are approximate.", "A shell's centre is the mean energy of the middle 80% of its filled states, over all its element's atoms, and its marks are the means around their 10% and 90% points. Its count includes its share of the bonds, so a formally empty shell has one too.", "In our tests against measurement (in arXiv:1505.05245 and arXiv:2007.11150), r²SCAN put the d states of Zn and Cd 1.6 to 3.2 eV too high.", "Energies are from the Fermi level, and states are counted down to −17 eV. A shell may have gaps between its marks, so its centre is a mean and needn't be a level. Weight in a distant band can pull a mark far out, and the centre too.", "Densities of states are of both spins, and are converged to about 5%, except beside narrow peaks and in dips. Those at the Fermi level are averaged over about 0.1 eV, so beside a steep edge they take in its tail.", "The rest of the states lies in shells that aren't named, such as most elements' outer s, or in no orbital, as between the atoms. Most metals' empty p shells aren't projected on, so their neighbours' counts and shares take in part of that weight.", "The empty d shell of Ba is projected on for the shares, and not for the counts.", "The d shell of Ba is wide enough to take in part of the neighbours' states, so its weight at the Fermi level can be too high.", "These states are calculated without spin–orbit coupling, which would split Ba 5p."], "values": {"filled_shells": {"Ba 5p": {"electrons_per_atom": 5.9, "centre_eV": -13.43, "lower_mark_eV": -13.6, "upper_mark_eV": -12.1}, "Zn 3d": {"electrons_per_atom": 10.0, "centre_eV": -7.3, "lower_mark_eV": -7.6, "upper_mark_eV": -6.9}, "Ga 4s": {"electrons_per_atom": 1.2, "centre_eV": -6.3, "lower_mark_eV": -8.7, "upper_mark_eV": -2.3}, "Ga 4p": {"electrons_per_atom": 2.6, "centre_eV": -2.6, "lower_mark_eV": -7.3, "upper_mark_eV": -0.5}, "Al 3p": {"electrons_per_atom": 2.3, "centre_eV": -3.19, "lower_mark_eV": -8.6, "upper_mark_eV": -0.7}}, "states_at_the_fermi_level_per_eV_per_atom": 0.33, "mean_states_per_eV_per_atom_in_ranges_from_the_fermi_level": {"−1.5 to 0 eV": 0.45, "−0.3 to 0 eV": 0.29, "0 to 0.3 eV": 0.24, "0 to 1.5 eV": 0.28}, "shares_at_the_fermi_level_percent": {"Ga 4p": 47, "Al 3p": 19, "Ba 5d": 17, "Ga 4s": 6, "the rest": 10}, "states_at_the_fermi_level_per_eV_per_atom_of_its_element": {"Ba 5d": 0.28, "Zn 3d": 0.013, "Ga 4s": 0.052, "Ga 4p": 0.38, "Al 3p": 0.21}}, "structure": {"cell": {"a": 4.533, "c": 10.953}, "sites": [["Ba", "2g", 0, 0.5, 0.2493], ["Zn", "1a", 0, 0, 0], ["Ga", "1c", 0.5, 0.5, 0.5], ["Ga", "1d", 0, 0, 0.5], ["Ga", "2g", 0, 0.5, 0.8715], ["Al", "1b", 0.5, 0.5, 0], ["Al", "2g", 0, 0.5, 0.6287]], "relaxed_in": "r²SCAN", "starting_structure": "a calculated one from the Alexandria database"}, "ground_state": {"method": "r²SCAN", "program": "our DFT code", "energy_above_hull_meV_per_atom": 18, "magnetic_order": "none"}, "notes_on_the_results": {"notes": ["Within 1.5 eV of the Fermi level the density of states, per eV and atom and averaged over about 0.1 eV, is highest (0.62) at the lower end of that range. Within 1.5 eV of the Fermi level it is lowest (0.16) at +0.30 eV."]}, "run_times": {"this_property": ["Our DFT code, r²SCAN single point with density of states, 2 runs (10 atoms, 256 k-points, 1,350-point k-mesh for the density of states): 25 to 40 s each on 16 vCPUs (AMD EPYC).", "Of these, the runs added for the analysis of the shells (methods run: r²SCAN) used 11 vCPU-minutes.", "Of these, the runs added for the analysis of the Fermi level (methods run: r²SCAN) used 6.7 vCPU-minutes.", "A calculation may also rest on runs that weren't added for it."]}}